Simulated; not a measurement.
{"formula": "BaSr2Y6O12", "space_group": "P-6", "property": "surface energy and band edges", "of": {"face": "(1 0 -1 0)", "terminations": ["O, with O at 0.25 Å and BaY2 at 1.15 Å beneath it as cut", "O, with O at 1.16 Å and Sr at 1.38 Å beneath it as cut"]}, "method": {"name": "r²SCAN on a slab", "program": "dft"}, "notes": ["The cut breaks 8.5 Ba–O (2.79 to 3.05 Å), 5.7 Sr–O (2.54 Å) and 5.7 Y–O (2.27 Å) bonds per nm², for the two new faces together.", "The slab's two sides differ, so its energy and stress are their means, and any pair of numbers is in the order of the terminations.", "The slab is bare and stoichiometric. A learned potential (PET-OMat) chose its cut.", "The remaining notes are on the crystal's structure and ground state.", "The gap in r²SCAN is typically 20 to 30% too narrow, by our tests."], "caution": "Some of these results are doubtful; see the notes after them.", "values": {"mean_surface_energy_J_per_m2": null, "ionisation_energy_eV": null, "electron_affinity_eV": null}, "structure": {"cell": {"a": 10.29, "c": 3.437}, "sites": [["Ba", "1a", 0, 0, 0], ["Sr", "1c", "1/3", "2/3", 0], ["Sr", "1f", "2/3", "1/3", 0.5], ["Y", "3j", 0.3481, 0.0016, 0], ["Y", "3k", 0.0022, 0.6552, 0.5], ["O", "3j", 0.1153, 0.806, 0], ["O", "3j", 0.5219, 0.3932, 0], ["O", "3k", 0.1232, 0.5197, 0.5], ["O", "3k", 0.2798, 0.1011, 0.5]], "relaxed_in": "r²SCAN", "starting_structure": "a calculated one from the Materials Project", "slab": {"atoms": 63, "thickness_A": 26.7, "surface_cell": {"a": 3.44, "b": 10.29, "gamma": 90.0}}}, "ground_state": {"method": "r²SCAN", "program": "dft", "energy_above_hull_meV_per_atom": 16, "magnetic_order": "none"}, "notes_on_the_results": {"notes": ["As cut, the slab has an electric field inside, from a polar cut or from charge that passes between its sides, and it wasn't relaxed. Another termination of this face needn't have one. Such a field tilts a slab's levels, and makes its energy depend on its thickness. So its figures are unreliable, and none is given as a value."], "on_the_method": {"known_error": "None applies, since it gives no value."}}, "run_times": {"this_property": ["The learned potential PET-OMat, first guess at the structure, which DFT may not use (21 atoms): 13 s on 4 vCPUs (AMD EPYC).", "The learned potential PET-OMat, screening and relaxations of candidate slabs, 4 runs (at most 128 atoms): from 86 s (1 face) to 4.2 min (10 faces) on 16 vCPUs, summing to 11 min.", "r²SCAN single point, 19 runs: from 16 s (42 atoms, 30 k-points) to 20 min (126 atoms, 32 k-points, cell with vacuum) on 16 vCPUs, summing to 89 min.", "r²SCAN single point, 4 runs: from 18 s (21 atoms, 36 k-points) to 86 s (42 atoms, 8 k-points, cell with vacuum) on 4 vCPUs (Intel Xeon), summing to 3.0 min.", "r²SCAN relaxation in a fixed cell, 4 runs (cell with vacuum): from 22 s (42 atoms, 10 k-points, 6 steps) to 2.5 min (126 atoms, 3 k-points, 7 steps) on 16 vCPUs, summing to 7.2 min.", "r²SCAN single point with band energies, 2 runs (cell with vacuum): 1.8 min (63 atoms, 12 k-points, bands at 23 k-points) and 3.7 min (126 atoms, 6 k-points, bands at 17 k-points) on 16 vCPUs.", "r²SCAN single point with band energies (21 atoms, 24 k-points, bands at 1 k-point): 15 s on 4 vCPUs (Intel Xeon).", "HSE06 single point, 3 runs: from 69 s (21 atoms, 24 k-points) to 2.1 min (42 atoms, 8 k-points, cell with vacuum) on 16 vCPUs, summing to 4.8 min.", "Together these used 31 vCPU-hours.", "These runs were for 7 cuts of its faces together."]}}